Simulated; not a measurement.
{"formula": "RbCeTiSe4", "space_group": "P2_1/m", "property": "electric field gradients and quadrupole couplings", "method": {"name": "r²SCAN+rVV10", "program": "dft", "known_error": "In our tests on 74 crystals, none a known magnet or with a U, 83 quadrupole couplings lay typically 10% from the measured ones, but small ones can be far off, and in four salts with nearly degenerate d orbitals Fe's Mössbauer splittings were mostly 1.6 to 3 times too large."}, "notes": ["The gradients are for atoms at rest. Vzz is the tensor's principal value of largest size. A coupling is the size of eQVzz/h, for the isotope's tabulated quadrupole moment Q (Stone, IAEA, INDC(NDS)-0833, 2021). A site's number counts its element's sites in the structure's order.", "Spin–orbit coupling is left out, which can move the gradients at and beside Ce. In our tests it moved some heavy elements' by next to nothing, and Bi's in Bi₂Se₃ by over half.", "The gradients are those of the magnetic state, whose order, uneven filling of the orbitals or slight distortion can give a site a gradient or an asymmetry that the structure's symmetry forbids. Where it makes a site's atoms differ, the largest is given. An NQR line leaves out the hyperfine field of that order, which would split it.", "The remaining notes are on the crystal's structure and ground state.", "r²SCAN leaves the 4f electron of trivalent Ce at the Fermi level, which can make an insulator a metal. A partly filled 4f shell has several states in r²SCAN, and a calculation can end in one that is up to 0.1 eV per atom above the lowest.", "r²SCAN+rVV10 can choose the wrong magnetic order, or give one to a crystal that really has none."], "caution": "Some of these results are doubtful; see the notes after them.", "values": {"sites": {"Rb": {"Vzz_1e21_V_per_m2": 1.76, "asymmetry": 0.72, "isotope": "87Rb", "quadrupole_coupling_size_MHz": 5.67, "highest_NQR_line_MHz": 3.07}, "Ce": {"Vzz_1e21_V_per_m2": null}, "Ti": {"Vzz_1e21_V_per_m2": -2.88, "asymmetry": 0.55, "Vzz_axis": "at 87° to its shortest bond (to Se)", "isotope": "49Ti", "quadrupole_coupling_size_MHz": 17.2, "highest_NQR_line_MHz": 3.56}, "Se1": {"Vzz_1e21_V_per_m2": -5.86, "asymmetry": 0.78}, "Se2": {"Vzz_1e21_V_per_m2": 4.23, "asymmetry": 0.88}, "Se3": {"Vzz_1e21_V_per_m2": -3.45, "asymmetry": 0.43}}}, "structure": {"cell": {"a": 6.994, "b": 6.946, "c": 9.3, "beta": 108.59}, "sites": [["Rb", "2e", 0.2342, 0.25, 0.4377], ["Ce", "2e", 0.2723, 0.25, 0.9499], ["Ti", "2e", 0.7176, 0.25, 0.82], ["Se", "2e", 0.9221, 0.25, 0.0756], ["Se", "2e", 0.9203, 0.25, 0.66], ["Se", "4f", 0.4847, 0.5096, 0.7821]], "relaxed_in": "r²SCAN+rVV10", "starting_structure": "a calculated one from the Alexandria database"}, "ground_state": {"method": "r²SCAN+rVV10", "program": "dft", "energy_above_hull_meV_per_atom": 27, "magnetic_order": "ferromagnetic", "kind_of_order_is_decided_in_this_method": false}, "notes_on_the_results": {"notes": ["In 10²¹ V/m², Vzz comes out as +9.62 (asymmetry 0.38) at Ce. That isn't given as a value, since the f shell may be partly filled, and this calculation can't be relied on for which of its orbitals are filled.", "Where the asymmetry is near 1, Vzz's sign and axis say little.", "The remaining notes are on the crystal's structure and ground state.", "The magnetic order is undecided, since the lowest states are too close to rank with confidence.", "Beside the open 4f shell of trivalent Ce, the gap in r²SCAN+rVV10 usually opens at the 4f levels, and one of this size was typically a third of HSE06's in our tests."]}, "run_times": {"this_property": ["r²SCAN+rVV10 single point with electric field gradients (14 atoms, 96 k-points, spin-polarised): 2.5 min on 16 vCPUs (Intel Xeon)."]}}